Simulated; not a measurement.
{"formula": "Ba2SrSb2", "space_group": "P2_1/c", "property": "spin–orbit splittings at the band edges", "method": {"name": "r²SCAN with spin–orbit coupling", "program": "dft", "known_error": "In our tests on 11 semiconductors with no atom heavier than tellurium, r²SCAN's split-off energies were typically 5% under the measured ones (in Carrier and Wei, arXiv:cond-mat/0403409), while its gaps are usually too narrow, and its spin splittings have had only one test against measurement (Sakano et al., arXiv:1205.3005)."}, "notes": ["The bands, and so the gap, were made self-consistent with spin–orbit coupling, with no atom moved.", "The crystal has an inversion, which with time reversal keeps every level twofold, so no band's spins are split.", "Coordinates of k are in the reciprocal axes of the conventional cell.", "The remaining notes are on the crystal's structure and ground state.", "The gap in r²SCAN+rVV10 is typically 20 to 30% too narrow, by our tests."], "structure": {"cell": {"a": 11.081, "b": 8.969, "c": 8.807, "beta": 94.94}, "sites": [["Ba", "4e", 0.0759, 0.2302, 0.0233], ["Ba", "4e", 0.313, 0.6992, 0.976], ["Sr", "4e", 0.3785, 0.1093, 0.8341], ["Sb", "4e", 0.1241, 0.5616, 0.2409], ["Sb", "4e", 0.3712, 0.0634, 0.2027]], "relaxed_in": "r²SCAN+rVV10", "starting_structure": "a calculated one from the Alexandria database"}, "values": {"r²SCAN_gap_without_the_coupling_eV": 1.51, "r²SCAN_gap_with_the_coupling_eV": 1.49, "valence_top_at": "zone-boundary point k = (0.5, 0, 0)", "conduction_bottom_at": "zone-boundary point k = (0, 0.5, 0)", "valence_spin_splitting_meV": 0, "valence_spin_splitting_coefficient_α_eV_Å": 0, "conduction_spin_splitting_meV": 0, "conduction_spin_splitting_coefficient_α_eV_Å": 0}, "ground_state": {"method": "r²SCAN+rVV10", "program": "dft", "energy_above_hull_meV_per_atom": 50, "magnetic_order": "none"}, "notes_on_the_results": {"notes": ["Without the coupling, neither edge is a threefold level that lies clear of the other bands, so no split-off energy is given."]}, "run_times": {"this_property": ["r²SCAN single point (20 atoms, 12 k-points): 14 s on 4 vCPUs (AMD EPYC).", "r²SCAN single point (20 atoms, 54 k-points): 19 s on 16 vCPUs (AMD EPYC).", "r²SCAN single point with band energies, 2 runs (20 atoms, 12 k-points): 13 s (bands at 20 k-points) and 32 s (bands at 60 k-points) on 16 vCPUs (AMD EPYC).", "r²SCAN+SOC single point with band energies (20 atoms, 12 k-points, with a search for the band edges over many further k-points): 50 s on 16 vCPUs (AMD EPYC).", "Together these used 31 vCPU-minutes."]}}